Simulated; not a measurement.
{"formula": "KBiVBr6", "space_group": "P-31c", "property": "refractive index and optical absorption", "method": {"name": "r²SCAN+U+rVV10 by independent particles, moved to HSE06's gap, without excitons, local fields, phonons or spin–orbit coupling", "program": "dft", "known_error": "We have no test on magnets, and in our tests on 54 other crystals with direct gaps over 1.2 eV, it missed the refractive index measured below the gap by 3% on average."}, "notes": ["In a magnet one shift for all transitions is crude, and those within an ion's own shell, which colour many such crystals, are missing. If p, d or f levels of Bi form a band edge, spin–orbit coupling mixes them, which can brighten a weak or forbidden transition, though not one that parity forbids.", "The onsets share the error of HSE06's gap. In our tests on 44 magnetic insulators of 3d metals, HSE06 missed the measured gap, mostly an edge of absorption, by 0.7 eV on average, and was usually too wide.", "The remaining notes are on the crystal's structure and ground state.", "In our tests on five chlorides and bromides, the gap in r²SCAN with a U was up to 1.5 eV too narrow.", "With spin–orbit coupling a gap in r²SCAN+U+rVV10 is usually too narrow, so it needn't be nearer the real one than the gap without.", "r²SCAN+U+rVV10 can choose the wrong magnetic order, or give one to a crystal that really has none."], "caution": "Some of these results are doubtful; see the notes after them.", "values": {"refractive_index_at_long_wavelengths": 1.99, "electronic_permittivity": 3.94, "refractive_index_at_589_nm": 2.07, "refractive_index_at_589_nm_by_polarisation": {"across c": 2.1, "along c": 2.01}, "birefringence_at_long_wavelengths": 0.068, "birefringence_at_589_nm": 0.087, "abbe_number": 15, "onset_of_direct_absorption_at_1_per_μm_eV": 3.21, "onset_above_band_gap_eV": 0.11, "onset_of_direct_absorption_at_10_per_μm_eV": 3.52, "direct_absorption_at_589_nm_per_μm": 0, "efficiency_of_an_ideal_solar_cell_0.5_μm_thick_by_direct_absorption_percent": 2.6}, "structure": {"cell": {"a": 7.128, "c": 13.775}, "sites": [["K", "2b", 0, 0, 0], ["Bi", "2c", "1/3", "2/3", 0.25], ["V", "2d", "2/3", "1/3", 0.25], ["Br", "12i", 0.0225, 0.3783, 0.6353]], "relaxed_in": "r²SCAN+U+rVV10 (U = 1 eV on V)", "starting_structure": "a calculated one from the Alexandria database"}, "ground_state": {"method": "r²SCAN+U+rVV10", "program": "dft", "energy_above_hull_meV_per_atom": 30, "magnetic_order": "ferromagnetic", "kind_of_order_is_decided_in_this_method": false}, "notes_on_the_results": {"notes": ["Every transition is moved up by 0.62 eV, which makes the least direct gap 3.10 eV, as in HSE06. That is also its band gap.", "The transition across r²SCAN+U+rVV10's least direct gap, at Γ, is weak: its Kane energy 2|p|²/m is 0.03 eV, as a mean over polarisations (0.00 across c and 0.10 along c). The first transition at that point whose mean Kane energy is 1 eV or more lies 1.72 eV higher.", "The polarisations' onsets lie close together: their spread, from where one reaches 1 per μm to where all do, is 0.07 eV.", "Up to 10 eV, the mean ε₂, smoothed by 0.1 eV, has peaks of 1.2 at 3.6 eV, 7.0 at 5.0 eV, 6.6 at 5.6 eV and 2.7 at 7.5 eV.", "Sunlight (AM1.5G) offers 1.4 mA/cm² above the band gap of 3.10 eV, of which a film 500 nm thick on a mirror, with no reflection at its front, absorbs 1.0. With only the radiative loss of a perfect absorber with that gap, a film's efficiency would be 2.6%.", "Spin–orbit coupling, which is left out, narrows the band gap by an estimated 0.96 eV, and may move the onsets by as much. The Abbe number would be lower, with the edge so near to blue light. A solar cell's efficiency could be far from this one.", "The remaining notes are on the crystal's structure and ground state.", "The magnetic order is undecided, since the lowest states are too close to rank with confidence. The spins lie 7.1 Å or more apart and hardly couple, so they would be paramagnetic at all but the lowest temperatures.", "The gap depends on the order: in r²SCAN+U+rVV10 and on the same k-points, another state, with opposed spins and no net moment, has a gap that is 0.12 eV wider."]}, "run_times": {"this_property": ["HSE06 single point with band energies (18 atoms, 18 k-points, bands at 4 k-points, spin-polarised): 65 s on 16 vCPUs (Intel Xeon).", "r²SCAN+U+rVV10 single point with independent-particle optics (18 atoms, 108 k-points, 196 bands, k·p interpolation between the k-points, spin-polarised): 29 s on 16 vCPUs (AMD EPYC).", "r²SCAN+U+rVV10 single point with independent-particle optics (18 atoms, 108 k-points, 1 k-point for the optics, 46 empty bands, spin-polarised): 56 s on 16 vCPUs (Intel Xeon).", "Together these used 40 vCPU-minutes."]}}